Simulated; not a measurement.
{"formula": "BaAlBrCl4", "space_group": "C2/m", "property": "Bader charges", "method": {"name": "r²SCAN+rVV10, with Bader's analysis of the density", "program": "our DFT code", "known_error": "In our tests on over 100 crystals, our DFT code's and VASP's mean charges of an element differed by 0.01 e in the median, and by about 0.3 e at most, in perchlorates, where our DFT code's match a calculation with all the electrons."}, "notes": ["A Bader charge is not an oxidation state: in a salt it's usually smaller, and in an alloy it also counts how the atoms share the space.", "Our own script averages the atoms' charges, and gives any maximum of the density on a bond between two like atoms of a non-metal or metalloid to those atoms.", "The remaining notes are on the crystal's structure and ground state.", "The gap of a halide in r²SCAN+rVV10 is typically 25 to 35% too narrow, by our tests."], "values": {"mean_charges_e": {"Ba": 1.61, "Al": 2.46, "Br": -0.75, "Cl": -0.83}, "mean_basin_volumes_Å3": {"Ba": 27.3, "Al": 4.5, "Br": 44.1, "Cl": 34.6}}, "structure": {"cell": {"a": 12.001, "b": 9.655, "c": 8.596, "beta": 104}, "sites": [["Ba", "4i", 0.199, 0, 0.1249], ["Al", "4i", 0.3625, 0, 0.7386], ["Br", "4i", 0.0368, 0, 0.7859], ["Cl", "4i", 0.24, 0, 0.5147], ["Cl", "4i", 0.4665, 0, 0.2913], ["Cl", "8j", 0.1609, 0.3266, 0.1116]], "relaxed_in": "r²SCAN+rVV10", "starting_structure": "a calculated one from the Alexandria database"}, "ground_state": {"method": "r²SCAN+rVV10", "program": "our DFT code", "energy_above_hull_meV_per_atom": 93, "magnetic_order": "none"}, "notes_on_the_results": {"notes": ["The basins leave out 11% of the cell, where the density is under 0.001 electrons per bohr³."]}, "run_times": {"this_property": ["Our DFT code, r²SCAN+rVV10 single point with Bader charges (14 atoms, 84 k-points): 8 s on 16 vCPUs (AMD EPYC)."]}}